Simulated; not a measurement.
{"formula": "CsLiHg2Br6", "space_group": "R-3", "property": "refractive index and optical absorption", "method": {"name": "r²SCAN+rVV10 by independent particles, moved to HSE06's gap, without excitons, local fields, phonons or spin–orbit coupling", "program": "dft", "known_error": "In our tests on 54 crystals with direct gaps over 1.2 eV, it missed the refractive index measured below the gap by 3% on average, while Abbe numbers were about a quarter too high, and absorption near the edge was often only half the measured."}, "notes": ["If p, d or f levels of Hg form a band edge, spin–orbit coupling mixes them, which can brighten a weak or forbidden transition, though not one that parity forbids, and can shrink the spread between polarisations.", "The onsets share the error of HSE06's gap. In our tests on 150 semiconductors to which it gave 1 to 4 eV, HSE06 missed the measured gap by 0.3 eV on average, and was up to about 1 eV too narrow in ionic ones.", "The remaining notes are on the crystal's structure and ground state.", "The gap of a halide in r²SCAN+rVV10 is typically 25 to 35% too narrow, by our tests.", "With spin–orbit coupling a gap in r²SCAN+rVV10 is usually too narrow, so it needn't be nearer the real one than the gap without."], "caution": "Some of these results are doubtful; see the notes after them.", "structure": {"cell": {"a": 6.923, "c": 25.825}, "sites": [["Cs", "3a", 0, 0, 0], ["Li", "3b", 0, 0, 0.5], ["Hg", "6c", 0, 0, 0.1672], ["Br", "18f", 0.0013, 0.3248, 0.439]], "relaxed_in": "r²SCAN+rVV10", "starting_structure": "a calculated one from the Alexandria database"}, "values": {"refractive_index_at_long_wavelengths": 1.89, "electronic_permittivity": 3.55, "refractive_index_at_589_nm": 1.96, "refractive_index_at_589_nm_by_polarisation": {"across c": 1.97, "along c": 1.92}, "birefringence_at_long_wavelengths": 0.041, "birefringence_at_589_nm": 0.057, "abbe_number": 16, "onset_of_direct_absorption_at_1_per_μm_eV": 3.62, "onset_above_band_gap_eV": 0.42, "onset_of_direct_absorption_at_10_per_μm_eV": 3.92, "direct_absorption_at_589_nm_per_μm": 0, "efficiency_of_an_ideal_solar_cell_0.5_μm_thick_by_direct_absorption_percent": 1.1}, "ground_state": {"method": "r²SCAN+rVV10", "program": "dft", "energy_above_hull_meV_per_atom": 46, "magnetic_order": "none"}, "notes_on_the_results": {"notes": ["Every transition is moved up by 0.68 eV, which makes the least direct gap 3.21 eV, as in HSE06. That is also its band gap, to within 0.02 eV.", "The transition across r²SCAN+rVV10's least direct gap, at Γ, is forbidden or nearly so: its Kane energy 2|p|²/m is under 0.01 eV. The first transition at that point whose mean Kane energy is 1 eV or more lies 0.54 eV higher.", "Direct absorption that is under 1 per μm, but can still matter in a thick piece, begins at the least direct gap of 3.21 eV.", "Some polarisation reaches 1 per μm at 3.58 eV, and at 3.72 eV all of them do, a spread of 0.14 eV. By axis, it is first reached at 3.58 eV across c and 3.72 eV along c.", "Up to 10 eV, the mean ε₂, smoothed by 0.1 eV, has peaks of 6.3 at 5.2 eV, 3.3 at 6.2 eV, 3.9 at 7.4 eV and 3.4 at 8.0 eV.", "Sunlight (AM1.5G) offers 1.1 mA/cm² above the band gap of 3.20 eV, of which a film 500 nm thick on a mirror, with no reflection at its front, absorbs 0.4. With only the radiative loss of a perfect absorber with that gap, a film's efficiency would be 1.1%.", "Spin–orbit coupling, which is left out, narrows the least direct gap by 0.15 eV, and may move the onsets by as much.", "The remaining notes are on the crystal's structure and ground state.", "The crystal's relaxation moved far from the starting structure."]}, "run_times": {"this_property": ["HSE06 single point with band energies (10 atoms, 32 k-points, bands at 1 k-point): 11 s on 16 vCPUs (Intel Xeon).", "r²SCAN+rVV10 single point with independent-particle optics (10 atoms, 4×4×4 k-mesh, 108 bands, k·p interpolation between the k-points): 91 s on 4 vCPUs (Intel Xeon).", "r²SCAN+rVV10 single point with independent-particle optics (10 atoms, 4×4×4 k-mesh, 1 k-point for the optics, 25 empty bands): 63 s on 4 vCPUs (Intel Xeon).", "Together these used 13 vCPU-minutes."]}}